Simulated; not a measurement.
{"formula": "GeSi", "space_group": "F-43m", "property": "a dopant's or impurity's charge states, levels and formation energy", "of": {"defect": "Sc on Ge's site"}, "series": ["Guests on Ge's site in GeSi (F-43m)", "Sc on Ge's site in different crystals"], "results": {"r²SCAN": {"method": {"name": "r²SCAN supercell at one k-point, searched from several starting structures in PBEsol, with more supplied afterwards, corrected for its size, and set against HSE06's band edges, with the energies of the states that are stable or nearly so from a larger supercell of 128 atoms at four k-points", "program": "VASP 6.6.1 for the supercells and the alignment of the band edges, and our DFT code for the host's permittivities, gap in HSE06 and competing phases, with our own scripts for the search, the relaxations and the size correction", "known_error": "As it's run here, 23 levels of single acceptors were 0.20 eV from measured ones on average, or 48% of their mean depth, and mostly too deep. It gave no value for 1 more, which may be the harder ones. The tests of the method as it's run here weren't blind: the calculation, and our rules for which values count, were refined after results on those cases had been seen, though nothing was fitted to them. With earlier builds and no larger supercell, a blind test missed our pass mark on 15 acceptors, whose depths were 0.20 eV from measured ones on average (75% of the mean depth), and mostly too large. Formation energies were checked only for 8 interstitial 3d metals in Si, and were 0.43 eV (16%) from measured ones on average, and mostly too low.", "formation_energies": "They are VASP's, all lowered by 0.03 eV, which is our DFT code's difference from it on single points at a charge of −1, each with its own elements. That is because VASP's PAW files here are lighter."}, "values": {"host_band_gap_in_HSE06_eV": 1.09, "stable_charges": [0, -1], "further_charges_may_be_stable": true, "transition_levels": [{"charges": "0/-1", "above_valence_band_eV": 0.33, "below_conduction_band_eV": 0.76}], "formation_energy_with_fermi_level_at_valence_band_top_eV": {"0": 3.96, "-1": 4.29, "-2": 5.87}, "formation_energy_with_fermi_level_in_mid_gap_eV": 3.74, "growth_for_these_energies": {"favours_the_defect": "most", "chemical_potentials_from_elements_at_0_K_eV": {"Sc": -1.79, "Ge": 0.0}, "in_equilibrium_with": ["the phases into which the crystal would decompose, in its place", "elemental Ge", "solid ScGe from the Materials Project"]}, "unpaired_electrons": {"0": 1, "-1": 0}, "capture_of_a_carrier": {"check_of_the_relaxation_energy": {"method": "r²SCAN in VASP, on its own structures, corrected for each cell's size", "in_the_first_supercell_at_one_k_point_eV": 0.16, "in_128_atoms_with_four_k_points_eV": 0.22}, "doubt": "In r²SCAN a larger supercell with four k-points makes the relaxation energy 38% higher. Neither cell's value is known to be right. This capture's own is the first cell's, so it and the distance, Huang–Rhys factor, barrier and emission that go with it can't be trusted. The zero-phonon line doesn't depend on it.", "charge_before": 0, "captures": "electron", "zero_phonon_line_eV": 0.76, "relaxation_energy_eV": 0.16, "mean_phonon_energy_meV": 25, "huang_rhys_factor": null, "classical_barrier_to_nonradiative_capture_eV": null, "emission_peak_if_radiative_eV": null, "emission_width_at_300_K_eV": null}}, "bader_charges": {"method": "Bader's partition of r²SCAN's density in our DFT code, on VASP's structures and spins, in units of e. They are usually much smaller than formal charges.", "by_the_cell's_charge": {"+1": {"guest": 1.48, "atom_that_it_replaces": -0.34, "nearest_neighbours": [{"element": "Si", "count": 4, "mean_charge": -0.02, "in_the_perfect_crystal": 0.34}]}, "0": {"guest": 1.48, "atom_that_it_replaces": -0.34, "nearest_neighbours": [{"element": "Si", "count": 4, "mean_charge": -0.06, "in_the_perfect_crystal": 0.34}]}, "−1": {"guest": 1.51, "atom_that_it_replaces": -0.34, "nearest_neighbours": [{"element": "Si", "count": 4, "mean_charge": -0.06, "in_the_perfect_crystal": 0.34}]}}}, "second_code": {"method": "Our DFT code repeated the stable states in r²SCAN as single points on VASP's structures and spins, with its own PAW files and its own energies of the elements. It then searched each for a lower electronic state, with the spin free and the atoms held. The structures, the band edges, any change in a larger supercell and any hydrogen-like estimate are taken from the first calculation, so those aren't checked.", "levels_above_valence_band": {"(0/−1)": {"VASP_eV": 0.33, "dft_eV": 0.32, "difference_as_percent_of_the_gap": -1.3}}, "formation_energy_from_the_elements_in_mid_gap": {"VASP_eV": 1.98, "dft_eV": 1.95, "difference_as_percent": -1.5}, "search_by_charge": {"+1": "It found no state more than 0.05 eV lower.", "0": "It found no state more than 0.05 eV lower.", "−1": "It found no state more than 0.05 eV lower."}}, "g0w0": {"method": "Our DFT code ran G₀W₀ from r²SCAN, without spin–orbit coupling, on the host's own cell, with a k-mesh of 4×4×4, and on the defect's closed shells, with the supercell's 54 sites and one k-point. A closed shell's quasiparticle gives the level with the atoms held, and our own code corrects that for the cell's size, taking its charge as a point. VASP's energy of the relaxation that follows is added where an electron leaves, and subtracted where one arrives. A level that takes several electrons at once is the mean of its steps. These levels weren't converged in the cell's size or checked against measurements, and a d or f level can depend strongly on the functional from which G₀W₀ starts.", "host's_gap_eV": 1.18, "levels": {"(0/−1)": {"r²SCAN's_level_as_percent_of_HSE06's_gap": 31, "G₀W₀'s_level_above_its_valence_band_eV": 0.35, "as_percent_of_its_gap": 30, "steps": [{"from_charge": -1, "to_charge": 0, "G₀W₀'s_level_with_the_atoms_held_eV": 0.51, "r²SCAN's_relaxation_energy_eV": 0.21, "change_in_a_larger_supercell_eV": -0.37}]}}}}, "HSE06": {"method": {"name": "HSE06 supercell at one k-point, with the atoms relaxed from where r²SCAN left them after a search in PBEsol, and from the structures that were supplied afterwards, and corrected for its size, with r²SCAN's changes of energy in a larger supercell of 128 atoms at four k-points", "program": "Our DFT code, after the semilocal runs in VASP 6.6.1, with our own scripts for the search, the relaxations and the size correction", "known_error": "As it's run here, 22 levels of single acceptors were 0.12 eV from measured ones on average, or 29% of their mean depth. It gave no value for 2 more, which may be the harder ones. The tests of the method as it's run here weren't blind: the calculation, and our rules for which values count, were refined after results on those cases had been seen, though nothing was fitted to them."}, "values": {"host_band_gap_eV": 1.09, "stable_charges": [0, -1], "transition_levels": [{"charges": "0/-1", "above_valence_band_eV": 0.22, "below_conduction_band_eV": 0.88}], "capture_of_a_carrier": {"check_of_the_relaxation_energy": {"method": "r²SCAN in VASP, on its own structures, corrected for each cell's size", "in_the_first_supercell_at_one_k_point_eV": 0.16, "in_128_atoms_with_four_k_points_eV": 0.22}, "doubt": "In r²SCAN a larger supercell with four k-points makes the relaxation energy 38% higher. Neither cell's value is known to be right. This capture's own is the first cell's, so it and the distance, Huang–Rhys factor, barrier and emission that go with it can't be trusted. The zero-phonon line doesn't depend on it.", "charge_before": 0, "captures": "electron", "zero_phonon_line_eV": 0.88, "relaxation_energy_eV": 0.21, "mean_phonon_energy_meV": 27, "huang_rhys_factor": null, "classical_barrier_to_nonradiative_capture_eV": null, "emission_peak_if_radiative_eV": null, "emission_width_at_300_K_eV": null}}}, "DD-RSH-CAM": {"method": {"name": "DD-RSH-CAM supercell at one k-point, with the atoms relaxed from where r²SCAN left them after a search in PBEsol, and from the structures that were supplied afterwards, and corrected for its size, with r²SCAN's changes of energy in a larger supercell of 128 atoms at four k-points", "program": "Our DFT code, after the semilocal runs in VASP 6.6.1, with our own scripts for the search, the relaxations and the size correction", "known_error": "As it's run here, 20 levels of single acceptors were 0.53 eV from measured ones on average, or 122% of their mean depth, and mostly too deep. We count that as a miss. It gave no value for 4 more, which may be the harder ones. The tests of the method as it's run here weren't blind: the calculation, and our rules for which values count, were refined after results on those cases had been seen, though nothing was fitted to them."}, "values": {"host_band_gap_eV": 1.01, "stable_charges": [0, -1], "transition_levels": [{"charges": "0/-1", "above_valence_band_eV": 0.21, "below_conduction_band_eV": 0.8}]}}}, "agreement": "The functionals r²SCAN, HSE06 and DD-RSH-CAM agree that this defect can turn negative (an acceptor level), and that it is stable at a charge of 0 and −1. A level counts here however deep it is, and needn't dope the crystal. Further charges may be stable in r²SCAN. The one level that can be compared is (0/−1): r²SCAN, HSE06 and DD-RSH-CAM put it 30%, 20% and 21% of the way up their gaps, and differ by 10% of the gap. These results aren't independent: they share the structures that were supplied, the hybrids otherwise start from r²SCAN's structures and spins, or from each other's, and try no other charge, and r²SCAN takes HSE06's band edges. At a charge of −1 the two hybrids ended in different structures. Each tried the other's only where its notes say so, and no value of r²SCAN's comes from either.", "formation_energy_from_the_elements_in_mid_gap": {"about": "The guest comes from its element at 0 K, and any atom that it replaces returns to its own, so no compound limits their chemical potentials. The Fermi level is in the middle of HSE06's gap, and each method has its own lowest charge there. The elements have r²SCAN's structures and magnetic orders in each method, but for weak moments and moves worth under 0.05 eV, and any change that r²SCAN found in a larger supercell is added in each, unless the notes on HSE06 say otherwise. Unless it's noted otherwise, the r²SCAN and rev-vdW-DF2 values are VASP's, shifted by our DFT code's difference from it on single points in r²SCAN. The HSE06 value comes from the same code and supercells as its levels, with no dispersion forces. The rev-vdW-DF2 value comes from single points in VASP on r²SCAN's structures and spins, at each charge within 0.5 eV of the lowest in r²SCAN. HSE06's and rev-vdW-DF2's formation energies haven't been checked against measurements. HSE06's value rests on elemental Sc, and a hybrid is poorly suited to a metal with partly filled d bands.", "r²SCAN": {"program": "VASP, shifted towards our DFT code", "charge": -1, "energy_eV": 1.95}, "HSE06": {"program": "our DFT code", "charge": -1, "energy_eV": 1.96, "by_charge_with_fermi_level_at_valence_band_top_eV": {"0": 2.29, "−1": 2.5}}, "rev-vdW-DF2": {"program": "VASP, shifted towards our DFT code", "charge": -1, "energy_eV": 1.95}, "agreement": {"on_the_sign": "they agree", "spread_eV": 0.01, "spread_as_percent_of_the_mean_size": 1}}, "explaining_quantities": {"about": "These are for the first supercell, and the charges that came out stable, except those whose energy is only an estimate. Each functional relaxes from the last one's structure, and stops once it's predicted to gain under 8 meV more (16 in r²SCAN, after its first step), so distances may be a few hundredths of an Å off its own minimum, or still the last one's. One k-point can split bonds that should be equal, by as much as 6% for a soft centre in a narrow gap, and so a splitting of that size doesn't show a real distortion. A guest's move off its site may be false too. Orbitals are Kohn–Sham ones at the supercell's one k-point, which misses the band edges, and count from that functional's own valence-band top with no correction for the cell's charge, so they aren't transition levels. The nearest atoms needn't all be bonded.", "host_band_edges_on_r²SCAN's_structure_with_the_mean_potentials_aligned": {"r²SCAN": {"valence_band_top_eV": 0.0, "conduction_band_bottom_eV": 0.78}, "HSE06": {"valence_band_top_eV": -0.21, "conduction_band_bottom_eV": 0.89}}, "host_static_permittivity_in_r²SCAN_principal_values": [13.0, 13.0, 13.0], "r²SCAN": {"moments_and_shares": "within VASP's atomic spheres", "nearest_atoms_of_the_replaced_atom_Å": {"Si": [2.4, 2.4, 2.41, 2.4]}, "by_charge": {"+1": {"is_settled": false, "nearest_atoms_Å": {"Si": [2.58, 2.58, 2.72, 2.73]}, "guest_off_its_site_Å": 0.88, "largest_move_of_a_host_atom_Å": 0.56, "the_cell's_moment_μB": 0, "highest_filled_orbital": {"eV": -0.41, "percent_on_the_guest": 2}, "lowest_empty_orbital": {"eV": 0.51, "percent_on_the_guest": 19}}, "0": {"nearest_atoms_Å": {"Si": [2.56, 2.56, 2.62, 2.68]}, "guest_off_its_site_Å": 0.62, "largest_move_of_a_host_atom_Å": 0.46, "the_cell's_moment_μB": 1, "moment_on_the_guest_μB": 0.18, "highest_filled_orbital": {"eV": 0.11, "percent_on_the_guest": 24}, "lowest_empty_orbital": {"eV": 0.55, "percent_on_the_guest": 25}}, "-1": {"nearest_atoms_Å": {"Si": [2.53, 2.53, 2.58, 2.6]}, "guest_off_its_site_Å": 0.26, "largest_move_of_a_host_atom_Å": 0.27, "the_cell's_moment_μB": 0, "highest_filled_orbital": {"eV": 0.2, "percent_on_the_guest": 28}, "lowest_empty_orbital": {"eV": 1.23, "percent_on_the_guest": 7}}}}, "HSE06": {"moments_and_shares": "Hirshfeld's and Voronoi's, in our DFT code", "nearest_atoms_of_the_replaced_atom_Å": {"Si": [2.4, 2.4, 2.41, 2.4]}, "by_charge": {"0": {"nearest_atoms_Å": {"Si": [2.57, 2.57, 2.63, 2.68]}, "guest_off_its_site_Å": 0.62, "largest_move_of_a_host_atom_Å": 0.46, "the_cell's_moment_μB": 1, "moment_on_the_guest_μB": 0.2, "highest_filled_orbital": {"eV": 0.06, "percent_on_the_guest": 14}, "lowest_empty_orbital": {"eV": 0.84, "percent_on_the_guest": 14}}, "-1": {"nearest_atoms_Å": {"Si": [2.53, 2.53, 2.58, 2.6]}, "guest_off_its_site_Å": 0.23, "largest_move_of_a_host_atom_Å": 0.26, "the_cell's_moment_μB": 0, "highest_filled_orbital": {"eV": 0.08, "percent_on_the_guest": 17}, "lowest_empty_orbital": {"eV": 1.57, "percent_on_the_guest": 2}}}}, "DD-RSH-CAM": {"moments_and_shares": "Hirshfeld's and Voronoi's, in our DFT code", "nearest_atoms_of_the_replaced_atom_Å": {"Si": [2.4, 2.4, 2.41, 2.4]}, "by_charge": {"0": {"nearest_atoms_Å": {"Si": [2.57, 2.57, 2.62, 2.67]}, "guest_off_its_site_Å": 0.64, "largest_move_of_a_host_atom_Å": 0.47, "the_cell's_moment_μB": 1, "moment_on_the_guest_μB": 0.19, "highest_filled_orbital": {"eV": 0.1, "percent_on_the_guest": 14}, "lowest_empty_orbital": {"eV": 0.84, "percent_on_the_guest": 14}}, "-1": {"nearest_atoms_Å": {"Si": [2.66, 2.7, 2.71, 2.82], "Ge": [3.12, 3.13, 3.23]}, "guest_off_its_site_Å": 1.03, "largest_move_of_a_host_atom_Å": 1.45, "the_cell's_moment_μB": 0, "highest_filled_orbital": {"eV": -0.13, "percent_on_the_guest": 5}, "lowest_empty_orbital": {"eV": 1.3, "percent_on_the_guest": 25}}}}}, "structure": {"host": {"relaxed_in": "r²SCAN", "relaxed_by": "our DFT code", "cell": {"a": 5.547}, "sites": [["Ge", "4a", 0, 0, 0], ["Si", "4c", 0.25, 0.25, 0.25]], "starting_structure": "a calculated one from the Materials Project"}, "defect_in_r²SCAN": {"supercell_vectors_Å": [[-8.32, 0.0, 8.32], [0.0, 8.32, 8.32], [-8.32, 8.32, 0.0]], "the_16_nearest_atoms_from_the_guest_by_charge_Å": {"+1, not settled": [["Si", 1.76, -0.66, -1.76], ["Si", -1.77, -0.67, 1.76], ["Si", 1.24, 2.09, 1.24], ["Si", -1.24, 2.09, -1.24], ["Ge", 2.84, -1.9, -0.02], ["Ge", -0.02, -1.9, 2.84], ["Ge", -2.85, -1.9, 0.01], ["Ge", 0.02, -1.89, -2.85], ["Si", 1.35, -3.22, 1.35], ["Si", -1.35, -3.22, -1.36], ["Ge", 2.74, 0.92, 2.74], ["Ge", -2.74, 0.92, -2.75], ["Ge", -2.89, 1.03, 2.87], ["Ge", 2.88, 1.04, -2.89], ["Si", 1.4, -0.48, 4.17], ["Si", 4.17, -0.48, 1.4]], "0": [["Si", 1.58, -0.97, -1.77], ["Si", -1.77, -0.97, 1.58], ["Si", 1.23, 1.96, 1.22], ["Si", -1.34, 1.89, -1.34], ["Ge", -0.08, -2.19, 2.76], ["Ge", 2.76, -2.19, -0.08], ["Ge", -2.92, -2.2, -0.1], ["Ge", -0.09, -2.2, -2.93], ["Ge", 2.68, 0.67, 2.67], ["Si", 1.3, -3.52, 1.29], ["Ge", -2.81, 0.66, -2.82], ["Ge", -2.92, 0.69, 2.75], ["Ge", 2.76, 0.69, -2.92], ["Si", -1.45, -3.53, -1.46], ["Ge", -0.07, 3.36, 2.65], ["Ge", 2.66, 3.36, -0.08]], "-1": [["Si", 1.5, -1.28, -1.59], ["Si", -1.6, -1.27, 1.5], ["Si", 1.36, 1.72, 1.36], ["Si", -1.41, 1.67, -1.41], ["Ge", -0.05, -2.55, 2.77], ["Ge", 2.77, -2.56, -0.04], ["Ge", -0.05, -2.56, -2.85], ["Ge", -2.85, -2.56, -0.05], ["Ge", 2.73, 0.3, 2.73], ["Ge", 2.76, 0.27, -2.84], ["Ge", -2.8, 0.3, -2.8], ["Ge", -2.84, 0.27, 2.76], ["Ge", -0.03, 3.03, 2.74], ["Ge", 2.74, 3.03, -0.03], ["Ge", -0.06, 3.02, -2.8], ["Ge", -2.81, 3.02, -0.05]]}}}, "notes": {"on all the methods": ["Charges from +1 to −3 were calculated, in a supercell of 54 atoms whose images lie 11.8 Å apart. There, at one mean-value k-point, away from Γ, VASP relaxed 81 defect structures with PBEsol, and then, with r²SCAN, the best at each charge that the defect held. A relaxation stops, often at its first step in the second functional, once it is predicted to gain under 4 meV more in the first or 8 meV in the second (16 after its first step), and that gain is counted. One that runs out of steps may have up to 50 meV left. The size correction (after Kumagai and Oba) uses a static permittivity of 13.0. Of the structures in PBEsol, 48 began from random distortions, at charges of +1, 0, −1 and −2. Where PBEsol left other forms near the best there, the lowest few were relaxed in r²SCAN too. Last, four in PBEsol began from the best structure of a nearby charge. That stage, with its finds carried to nearby charges, lowered the first supercell's own state by 0.37 eV at −1. Since the first supercell's size can decide between close structures, four more of them, at charges of +1, 0 and −1, were relaxed in r²SCAN in a larger one too. No clearly lower state came of that. After all that, one more structure was supplied, since other runs of ours suggested a lower state or a further stable charge. At −1 there was one with the guest on its site, and its four neighbours moved outwards. That one was relaxed in r²SCAN in the first supercell and, if it was sound there, in the larger one, which decides. That lowered r²SCAN's own state by 0.16 eV at −1. No such find was supplied at other charges, whose changes in the larger supercell stay as they were.", "At a charge of +1 the larger supercell changed the energy by far more than is usual, so the two cells may have relaxed to different structures, and the energies and levels there are less sure.", "Only the nearest neighbours are listed, so longer bonds may be left out.", "Every value leaves out spin–orbit coupling, which in r²SCAN narrows the host's gap by 0.06 eV (7%).", "The host was relaxed with its symmetry kept. On a coarser k-mesh that both codes took, VASP's gap with the supercell's PAW files differs from our DFT code's in HSE06 by +0.009 eV (+0.9%), and in DD-RSH-CAM by +0.058 eV (+5.8%). The conduction-band bottom is set by our DFT code's gap, so depths below it from VASP's cells would change by as much against VASP's own.", "DD-RSH-CAM's share of exact exchange comes from the electronic permittivity in r²SCAN, and wasn't made self-consistent. Fitted to the screening in the random-phase approximation on r²SCAN's bands, its inverse range is 1.22 Å⁻¹.", "The search can still miss a lower structure. In 91 settled defects of a random sample, twelve further random starting structures at each charge that they held lowered the least energy at some Fermi level by over 0.1 eV in 11, in r²SCAN's first supercell. The median of those falls was 0.4 eV (17% of the gap), and the largest 1.9 eV. Counting unstable charges too, 27 of 424 states fell by over 0.1 eV. This record's values include no such further random structures.", "At a charge of −1, the stage with random starts replaced the search's earlier state, for a gain of under 0.5 eV. That earlier state may not have gone on to any larger supercell or hybrid, where it could be the lower. ", "To scale any error here, 0.1 eV is 9.1% of this crystal's gap in HSE06. The tests and other runs of ours that the methods' notes cite mostly used earlier builds of the programs."], "on r²SCAN": ["Aligned by the mean electrostatic potential, HSE06's valence-band top lies 0.21 eV below r²SCAN's, and its conduction-band bottom 0.11 eV above r²SCAN's, whose gap is 0.78 eV with the supercell's settings. Unless it is said below, a deep level stays put while those edges move, so its depth changes by that edge's shift.", "With r²SCAN, VASP also relaxed the states that are stable or nearly so in a larger supercell, of 128 atoms whose images lie 15.7 Å apart, and corrected them likewise. That changed their energies by +0.78 eV at +1, +0.37 eV at 0 and +0.01 eV at −1. In that cell they and the perfect crystal were last relaxed with four k-points in place of one, which by itself changed their energies by up to 0.39 eV. The results include those changes, while the structures and the relaxation that follows a capture are the first cell's. Any other charge takes the change of the nearest one that was repeated. Counting from the valence-band top, the first cell alone gave (+1/0) at 0.41 eV; (0/−1) at 0.70 eV. Not all of that is settled. A still larger cell might move (+1/0), (0/−1) and the formation energy by up to as much again, either way.", "At a charge of −1, it has 4 Si at 2.53 to 2.60 Å, where Ge had 4 Si at 2.40 Å, and lies 0.3 Å off the site. At a charge of 0, with one unpaired electron and 64% of the atoms' spin on one Sc and two Si, it has 4 Si at 2.56 to 2.68 Å, where Ge had 4 Si at 2.40 Å, and lies 0.6 Å off the site. At a charge of +1, it has 4 Si at 2.58 to 2.73 Å, where Ge had 4 Si at 2.40 Å, and lies 0.9 Å off the site.", "These energies put the crystal 14 meV per atom above its competing phases of other formulas, which is within the functional's error, so it is taken as level with them, which narrows the chemical potentials' range or fixes them.", "At a charge of 0 the defect can capture an electron from the conduction-band bottom, which frees 0.76 eV. The atoms then move, by 3.6 amu^½ Å in mass-weighted distance, and give 0.16 eV to phonons. By the forces that set off that motion, the phonons' mean energy is 25 meV. Any error in HSE06's gap passes into these energies. In our tests of an earlier version of this method in GaN, emission peaks were 0.15 to 0.9 eV too low, or 4 to 26% of its gap. In r²SCAN a larger supercell with four k-points makes the relaxation energy 38% higher. Neither cell's value is known to be right. This capture's own is the first cell's, so it and the distance, Huang–Rhys factor, barrier and emission that go with it can't be trusted. The zero-phonon line doesn't depend on it.", "Where Sc has a partly filled d or f shell, its levels are less sure, since r²SCAN misplaces such a shell.", "The energy at a charge of +1 turns on whether one of its orbitals shifts with a band edge from r²SCAN to HSE06, so neither that nor its levels are settled. Whether a charge more positive than 0 is stable isn't known, since that turns on an energy that this method can't give.", "These numbers aren't settled, and are only for information. With the Fermi level at the valence-band top, the formation energy came out at 3.95 eV at a charge of +1. Counted from the valence-band top, the runs put the level (+1/0) at 0.00 eV.", "With the Fermi level at the valence-band top, the formation energy is 7.70 eV at a charge of −3. By these runs that charge is never stable, and in a larger cell the defect may not keep it.", "The chemical potentials rest on energies at 0 K in r²SCAN, by our DFT code, of the elements, the host and any competing phases, each relaxed within its symmetry and searched for lower magnetic states in small cells. Those phases were picked from lists of known and predicted crystals by earlier calculations and learned potentials' estimates, so one may have been missed. Unmeasured cells that seem to be only the host with a little of the guest weren't counted."], "on HSE06": ["Our DFT code then relaxed the perfect cell and six of the defect's structures in HSE06, on the same lattice. The perfect cell's atoms hardly moved. The valence-band top is the perfect cell's highest level, moved by HSE06's step from its k-point to the true top, and the gap of 1.1 eV is HSE06's by our DFT code.", "At each structure's end our DFT code searched for a lower electronic state, with the net spin free. The atoms were held in that search, so it can miss a state that is lower only once they have moved. For the states that count it found none more than 0.03 eV lower.", "Last, this hybrid relaxed the defect straight from each supplied structure. At −1 that gave the state that counts, whose gain on relaxing is from there.", "With r²SCAN, VASP also relaxed the states that are stable or nearly so in a larger supercell, of 128 atoms whose images lie 15.7 Å apart, and corrected them likewise. That changed their energies by +0.78 eV at +1, +0.37 eV at 0 and +0.01 eV at −1. In that cell they and the perfect crystal were last relaxed with four k-points in place of one, which by itself changed their energies by up to 0.39 eV. HSE06 wasn't run in that cell, and its energies at those charges are given the same changes. A still larger cell might move a level by up to as much again, either way. Any other charge takes the change of the nearest one that was repeated.", "As the Fermi level rises through the gap, the defect's charge goes from 0 to −1. (0/−1) lies 0.22 eV above the valence-band top and 0.88 eV below the conduction-band bottom. No positive state was found to be stable in the gap (though the crossing (+1/0) lies only 0.07 eV inside the valence band).", "Counting from the valence-band top, the study from r²SCAN's energies, in the same gap, has (+1/0) at 0.00 eV; (0/−1) at 0.33 eV. Not all of that study's levels are settled.", "At a charge of −1, it has 4 Si at 2.53 to 2.60 Å, where Ge had 4 Si at 2.40 Å. At a charge of 0, with one unpaired electron and 56% of the atoms' spin on one Sc and two Si, it has 4 Si at 2.57 to 2.68 Å, where Ge had 4 Si at 2.40 Å, and lies 0.6 Å off the site.", "The defect's own relaxation in HSE06 gained 0.01 eV at +1, 0.00 eV at 0, 0.22 eV at −1, 0.01 eV at −2 and 0.01 eV at −3.", "At a charge of 0 the defect can capture an electron from the conduction-band bottom, which frees 0.88 eV. The atoms then move, by 3.8 amu^½ Å in mass-weighted distance, and give 0.21 eV to phonons. By the forces that set off that motion, the phonons' mean energy is 27 meV. Any error in HSE06's gap passes into these energies. This hybrid's light, as it's calculated here, wasn't checked against measurement. In r²SCAN a larger supercell with four k-points makes the relaxation energy 38% higher. Neither cell's value is known to be right. This capture's own is the first cell's, so it and the distance, Huang–Rhys factor, barrier and emission that go with it can't be trusted. The zero-phonon line doesn't depend on it.", "Where Sc has a partly filled d or f shell, its levels are less sure, since its starting structures and spins come mostly from semilocal functionals, and a hybrid too can misplace such a shell."], "on DD-RSH-CAM": ["Our DFT code then relaxed the perfect cell and six of the defect's structures in DD-RSH-CAM, on the same lattice. The perfect cell's atoms hardly moved. The valence-band top is the perfect cell's highest level, moved by DD-RSH-CAM's step from its k-point to the true top, and the gap of 1.0 eV is DD-RSH-CAM's by our DFT code. DD-RSH-CAM's share of exact exchange falls from 100% at short range to 8% at long range, which is the inverse of the crystal's electronic permittivity, and is half way between at 0.4 Å.", "At each structure's end our DFT code searched for a lower electronic state, with the net spin free. The atoms were held in that search, so it can miss a state that is lower only once they have moved. For the states that count it found none more than 0.03 eV lower.", "Last, this hybrid relaxed the defect straight from each supplied structure. At −1 that gave no clearly lower state that is counted.", "With r²SCAN, VASP also relaxed the states that are stable or nearly so in a larger supercell, of 128 atoms whose images lie 15.7 Å apart, and corrected them likewise. That changed their energies by +0.78 eV at +1, +0.37 eV at 0 and +0.01 eV at −1. In that cell they and the perfect crystal were last relaxed with four k-points in place of one, which by itself changed their energies by up to 0.39 eV. DD-RSH-CAM wasn't run in that cell, and its energies at those charges are given the same changes. A still larger cell might move a level by up to as much again, either way. Any other charge takes the change of the nearest one that was repeated. But the hybrid's state takes +0.32 eV at −1 instead, which is r²SCAN's change for another of its structures or spins.", "As the Fermi level rises through the gap, the defect's charge goes from 0 to −1. (0/−1) lies 0.21 eV above the valence-band top and 0.80 eV below the conduction-band bottom. No positive state was found to be stable in the gap (though the crossing (+1/0) lies only 0.01 eV inside the valence band).", "Counting from the valence-band top, the study from r²SCAN's energies, in HSE06's gap of 1.1 eV, has (+1/0) at 0.00 eV; (0/−1) at 0.33 eV. That puts (+1/0) 1.09 eV and (0/−1) 0.76 eV below HSE06's conduction-band bottom. Not all of that study's levels are settled.", "At a charge of −1, it has 4 Si at 2.66 to 2.82 Å and 3 Ge at 3.12 to 3.23 Å, where Ge had 4 Si at 2.40 Å, and lies 1.0 Å off the site, and one Si atom has moved 1.4 Å away from the defect's site. At a charge of 0, with one unpaired electron and 54% of the atoms' spin on one Sc and two Si, it has 4 Si at 2.57 to 2.67 Å, where Ge had 4 Si at 2.40 Å, and lies 0.6 Å off the site.", "The defect's own relaxation in DD-RSH-CAM gained 0.02 eV at +1, 0.01 eV at 0, 0.02 eV at −1, 0.02 eV at −2 and 0.02 eV at −3.", "At a charge of 0 the defect can capture an electron from the conduction-band bottom, which frees 0.80 eV. Its luminescence isn't settled, since in one parabola the forces would account for under half of the relaxation within the cell (as where a bond forms or breaks, or more rarely where one k-point sets the two states' unlike orientations apart in energy). The atoms then move, by 8.7 amu^½ Å in mass-weighted distance. Any error in DD-RSH-CAM's gap passes into these energies.", "Where Sc has a partly filled d or f shell, its levels are less sure, since its starting structures and spins come mostly from semilocal functionals, and a hybrid too can misplace such a shell."]}, "run_times": ["HSE06 single point, with a search for lower states, in our DFT code (54 atoms): 113 s on 8 vCPUs (AMD EPYC).", "HSE06 relaxation, with a search for lower states, in our DFT code, 6 runs (54 atoms): 66 to 574 s each on 8 vCPUs (AMD EPYC).", "HSE06 band edges of the host in our DFT code (2 atoms): 5 s on 16 vCPUs (AMD EPYC).", "HSE06 relaxation, with a search for lower states, in our DFT code (54 atoms): 23 s on one H200.", "DD-RSH-CAM single point, with a search for lower states, in our DFT code (54 atoms): 104 s on 8 vCPUs (AMD EPYC).", "DD-RSH-CAM relaxation, with a search for lower states, in our DFT code, 8 runs (54 atoms): 64 to 718 s each on 8 vCPUs (AMD EPYC, Intel Xeon).", "DD-RSH-CAM band edges of the host in our DFT code (2 atoms): 7 s on 16 vCPUs (AMD EPYC).", "HSE06 single point, with a search for lower states, in our DFT code (54 atoms): 10 s on one H200.", "DD-RSH-CAM single point, with a search for lower states, in our DFT code (54 atoms): 10 s on one H200.", "HSE06 single point of a reference in our DFT code, 2 runs (2 atoms): 16 to 18 s each on 8 vCPUs (AMD EPYC).", "r²SCAN single point, with a search for lower states, in our DFT code, 4 runs (54 atoms): 35 to 118 s each on 8 vCPUs (AMD EPYC).", "r²SCAN single point of a reference in our DFT code, 2 runs (2 atoms): 4 to 7 s each on 8 vCPUs (AMD EPYC).", "G₀W₀ of the host in our DFT code (2 atoms): 7 s on 16 vCPUs (AMD EPYC).", "G₀W₀ of a doped supercell in our DFT code (54 atoms): 36 s on 16 vCPUs (AMD EPYC)."]}